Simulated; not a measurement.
{"formula": "PdSe6Br2", "space_group": "P-1", "property": "orbital make-up of the electronic states", "method": {"name": "r²SCAN+rVV10, with Löwdin's projections of the states", "program": "our DFT code", "known_error": "In our tests on 61 crystals, our DFT code and VASP agreed within 0.05 eV on a centre and 1 point on a share nine times in ten, but another choice of orbitals often changes a share by 10 to 60% of itself, and typically moves a centre by 0.1 eV, or by 0.3 for an early metal's d and 0.7 for a metal's p."}, "notes": ["Our DFT code projects the states on free atoms' orbitals, made orthogonal by Löwdin's method, and our own script averages over energy, so counts and shares are approximate.", "A shell's centre is the mean energy of the middle 80% of its filled states, over all its element's atoms, and its marks are the means around their 10% and 90% points. Its count includes its share of the bonds, so a formally empty shell has one too.", "Energies are from the valence-band top, and states are counted down to −12 eV, or −17 for Se 4p and Br 4p. A shell may have gaps between its marks, so its centre is a mean and needn't be a level. Weight in a distant band can pull a mark far out, and the centre too.", "The shares of the highest filled and the lowest empty state are means over any states that are degenerate with them. Those within 0.3 eV can differ, since a flatter band nearby can outweigh that state.", "The rest of the states lies in shells that aren't named, such as most elements' outer s, or in no orbital, as between the atoms. Most metals' empty p shells aren't projected on, so their neighbours' counts and shares take in part of that weight.", "These states are calculated without spin–orbit coupling, which would split Br 4p and Se 4p."], "caution": "The crystal's structure or ground state is in some doubt; see the notes after the results.", "structure": {"cell": {"a": 4.367, "b": 7.592, "c": 8.025, "alpha": 66.25, "beta": 87.29, "gamma": 80.66}, "sites": [["Pd", "1a", 0, 0, 0], ["Se", "2i", 0.065, 0.5177, 0.7607], ["Se", "2i", 0.156, 0.73, 0.2859], ["Se", "2i", 0.1749, 0.2142, 0.4879], ["Br", "2i", 0.4026, 0.831, 0.8674]], "relaxed_in": "r²SCAN+rVV10", "starting_structure": "a calculated one from the Materials Project"}, "values": {"filled_shells": {"Pd 4d": {"electrons_per_atom": 8.9, "centre_eV": -2.47, "lower_mark_eV": -4.9, "upper_mark_eV": -0.8}, "Se 4p": {"electrons_per_atom": 4.0, "centre_eV": -3.4, "lower_mark_eV": null, "upper_mark_eV": -0.8}, "Br 4p": {"electrons_per_atom": 5.4, "centre_eV": -2.48, "lower_mark_eV": -4.7, "upper_mark_eV": -0.9}}, "shares_within_0.3_eV_of_the_valence_band_top_percent": {"Se 4p": 81, "Br 4p": 9, "Pd 4d": 6, "the rest": 4}, "shares_within_0.3_eV_of_the_conduction_band_bottom_percent": {"Se 4p": 45, "Pd 4d": 27, "Br 4p": 19, "the rest": 8}, "shares_of_the_highest_filled_state_percent": {"Se 4p": 78, "Br 4p": 10, "Pd 4d": 8, "the rest": 4}, "shares_of_the_lowest_empty_state_percent": {"Se 4p": 48, "Pd 4d": 26, "Br 4p": 15, "the rest": 10}}, "ground_state": {"method": "r²SCAN+rVV10", "program": "our DFT code", "energy_above_hull_meV_per_atom": 4, "magnetic_order": "none"}, "notes_on_the_results": {"notes": ["Part of Se 4p lies far down, among the s bands, which pull its lower mark down to −7.5 eV, so that isn't given as a value.", "The remaining notes are on the crystal's structure and ground state.", "In our tests on compounds of Rh, Ir, Pd, Pt or Au with oxygen or a halogen, so narrow a gap in r²SCAN+rVV10 was typically 45 to 65% narrower than HSE06's, which may itself be too wide."]}, "run_times": {"this_property": ["Our DFT code, r²SCAN+rVV10 single point with density of states (9 atoms, 140 k-points, 832-point k-mesh for the density of states): 40 s on 16 vCPUs (AMD EPYC)."]}}